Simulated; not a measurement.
{"formula": "NiGaTeO6", "space_group": "P-31c", "property": "altermagnetism and spin splitting", "method": {"name": "r²SCAN+U (U = 2.4 eV on Ni)", "program": "dft", "known_error": "Its classing of a given order agreed with a second analysis for all 137 antiferromagnets in our tests, so it is as sure as the calculated order and structure."}, "notes": ["These values belong to the calculated collinear order, which may well not be the real one, and another order would have others.", "The values leave out spin–orbit coupling.", "The remaining notes are on the crystal's structure and ground state.", "In our tests on oxides, the gap in r²SCAN with a U missed measured ones by 0.5 eV on average, and was about as often too wide as too narrow.", "r²SCAN+U can choose the wrong magnetic order, or give one to a crystal that really has none."], "caution": "The crystal's structure or ground state is in some doubt; see the notes after the results.", "values": {"is_altermagnet": false, "largest_spin_moment_within_a_sphere_μB": 1.77, "best_other_order_less_best_altermagnet_meV_per_magnetic_atom": -96}, "structure": {"cell": {"a": 5.076, "c": 8.599}, "sites": [["Ni", "2b", 0, 0, 0], ["Ga", "2c", "1/3", "2/3", 0.25], ["Te", "2d", "2/3", "1/3", 0.25], ["O", "12i", 0.0069, 0.3515, 0.6294]], "relaxed_in": "r²SCAN+U (U = 2.4 eV on Ni)", "starting_structure": "a calculated one from the Alexandria database"}, "ground_state": {"method": "r²SCAN+U", "program": "dft", "energy_above_hull_meV_per_atom": 145, "magnetic_order": "antiferromagnetic"}, "notes_on_the_results": {"notes": ["In the calculated order, spins are parallel out to 4.30 Å, and opposed in 2/3 of the Ni–Ni pairs at 5.08 Å and in 2/3 at 6.65 Å. The real crystal's pattern can be another.", "It isn't an altermagnet, since a translation takes one spin's atoms to the other's, which makes the two spins' bands the same at every k-point. Of the orders that were searched, the best altermagnet lies 96 meV per Ni higher. That compares the best order of each sort on the structure and k-points of the search's rougher runs, and so leaves out what each gains by relaxing.", "The remaining notes are on the crystal's structure and ground state.", "In its magnetic order, a distortion strains the crystal by up to 2.8% and shifts atoms by up to 0.08 Å, which is averaged out in the structure that is given.", "The ground state's band edges weren't searched for again with spin–orbit coupling, so its gap with that may be too wide."]}}